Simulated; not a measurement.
{"formula": "LaPt2Al3", "space_group": "P6/mmm", "property": "plasma frequency and Fermi velocity", "method": {"name": "r²SCAN", "program": "The DFT code and BoltzTraP2 26.3.1", "known_error": "In our tests on 28 metals, its plasma frequencies missed the measured ones by 13% in the median and were mostly too high, most of all in the magnets Fe and FeSn, at 1.7 and 2.6 times the measured."}, "notes": ["BoltzTraP2 interpolated the bands from 396 irreducible k-points. The sums over the Fermi surface are at 300 K, without spin–orbit coupling. The plasma frequency is Drude's, unscreened. All electrons are taken to have one mean free path λ, which isn't calculated. Correlations that make electrons heavier are left out."], "structure": {"cell": {"a": 5.544, "c": 4.188}, "sites": [["La", "1a", 0, 0, 0], ["Pt", "2c", "1/3", "2/3", 0], ["Al", "3g", 0.5, 0, 0.5]], "relaxed_in": "r²SCAN", "starting_structure": "a calculated one from the Open Quantum Materials Database"}, "values": {"plasma_frequency_eV": 5.58, "rms_fermi_velocity_1e5_m_per_s": 6.76, "resistivity_times_mean_free_path_1e-16_ohm_m2": 12.0, "lowest_plasma_frequency_eV": 5.49, "highest_plasma_frequency_eV": 5.75, "resistivity_times_mean_free_path_along_best_axis_1e-16_ohm_m2": 11.5, "resistivity_times_mean_free_path_along_worst_axis_1e-16_ohm_m2": 13.2}, "ground_state": {"method": "r²SCAN", "program": "dft", "energy_above_hull_meV_per_atom": 76, "magnetic_order": "none"}, "notes_on_the_results": {"notes": ["The plasma frequency is 5.49 eV in the ab plane and 5.75 along c, with a root mean square of 5.58. On their own k-mesh, these sums have 0.48 states per eV and atom at the Fermi level.", "The resistivity times λ is 11.5 × 10⁻¹⁶ Ω m² in the ab plane and 13.2 along c, with a harmonic mean of 12.0.", "The remaining notes are on the crystal's structure and ground state.", "Another structure of this formula, one from Alexandria in space group C2/m, lies 56 meV per atom below the crystal."]}, "run_times": {"this_property": ["r²SCAN single point with band energies, 4 runs (6 atoms, 490 k-points): from 12 s (bands at 72 k-points) to 30 s (bands at 320 k-points) on 4 vCPUs (Intel Xeon), summing to 81 s.", "r²SCAN single point with band energies (6 atoms, 490 k-points, bands at 396 k-points): 6 s on 16 vCPUs (Intel Xeon).", "BoltzTraP2, band interpolation and Boltzmann transport, 3 runs (6 atoms, 5 bands): from 15 s (72 irreducible k-points) to 17 s (171 irreducible k-points) on 4 vCPUs (AMD EPYC), summing to 48 s.", "Together these used 10 vCPU-minutes."]}}